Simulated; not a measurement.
{"formula": "K2WCl6", "space_group": "C2/m", "property": "infrared spectrum", "method": {"name": "r²SCAN+U+rVV10 (U = 3 eV on W), from the harmonic vibrations at Γ and the Born charges, with those charges from Berry phases, and with the electronic permittivity in HSE06", "program": "dft", "known_error": "In our tests of r²SCAN on 200 measured infrared and Raman lines of 41 crystals, half of the frequencies were within 1.6% and nine in ten within 7%, soft ones worst, but no intensity was compared with a measurement; none of those tests was on a magnet."}, "notes": ["By symmetry, the optical modes are 7Ag + 5Bg, seen in Raman spectra alone; and 5Au + 7Bu, seen in infrared spectra alone.", "Only a few kinds of bond are examined in naming a mode's motion, so it may also stretch others.", "The magnetic order has less symmetry than the atoms, and the modes are averaged over its domains, so any splitting that it causes is left out.", "The lines are at their harmonic, transverse frequencies. Stability away from Γ wasn't calculated. Intensities are areas, averaged over directions and for a mole of the formula as it's written. A relative one has the largest as 100, and is null where symmetry forbids the line. Brackets give the direction of the field that is absorbed. Only the main shares of the kinetic energy are given.", "The values leave out spin–orbit coupling.", "The remaining notes are on the crystal's structure and ground state.", "The magnetic orders were compared without spin–orbit coupling, which is strong on W, and can change which is lowest.", "r²SCAN+U+rVV10 can choose the wrong magnetic order, or give one to a crystal that really has none.", "With a U, an order of the d orbitals can distort a crystal far more than it really does."], "caution": "Some of these results are doubtful; see the notes after them.", "values": {"infrared_active_lines": 12, "strongest_line_cm-1": 315, "its_intensity_km_per_mol": 246, "total_intensity_km_per_mol": 1108, "highest_polar_longitudinal_frequency_cm-1": 344, "lines": [{"frequency_cm-1": 16, "symmetry": "Bg", "relative_intensity": null, "raman_active": true, "kinetic_energy": "Cl 98%", "motion": "turns WCl₆ groups"}, {"frequency_cm-1": 40, "symmetry": "Bg", "relative_intensity": null, "raman_active": true, "kinetic_energy": "Cl 100%", "motion": "turns WCl₆ groups"}, {"frequency_cm-1": 57, "symmetry": "Ag", "relative_intensity": null, "raman_active": true, "kinetic_energy": "Cl 97%", "motion": "turns WCl₆ groups"}, {"frequency_cm-1": 74, "symmetry": "Au (∥ b)", "relative_intensity": 30, "raman_active": false, "kinetic_energy": "K 79%"}, {"frequency_cm-1": 76, "symmetry": "Bg", "relative_intensity": null, "raman_active": true, "kinetic_energy": "K 97%"}, {"frequency_cm-1": 76, "symmetry": "Bu (⊥ b)", "relative_intensity": 27, "raman_active": false, "kinetic_energy": "K 82%"}, {"frequency_cm-1": 81, "symmetry": "Ag", "relative_intensity": null, "raman_active": true, "kinetic_energy": "K 97%"}, {"frequency_cm-1": 95, "symmetry": "Ag", "relative_intensity": null, "raman_active": true, "kinetic_energy": "K 94%"}, {"frequency_cm-1": 95, "symmetry": "Bu (⊥ b)", "relative_intensity": 18, "raman_active": false, "kinetic_energy": "K 72%, W 17%"}, {"frequency_cm-1": 114, "symmetry": "Au (∥ b)", "relative_intensity": 0, "raman_active": false, "kinetic_energy": "Cl 99%", "motion": "bends WCl₆ groups"}, {"frequency_cm-1": 122, "symmetry": "Bu (⊥ b)", "relative_intensity": 16, "raman_active": false, "kinetic_energy": "Cl 91%", "motion": "bends WCl₆ groups"}, {"frequency_cm-1": 126, "symmetry": "Au (∥ b)", "relative_intensity": 2, "raman_active": false, "kinetic_energy": "Cl 97%", "motion": "bends WCl₆ groups"}, {"frequency_cm-1": 156, "symmetry": "Bu (⊥ b)", "relative_intensity": 33, "raman_active": false, "kinetic_energy": "Cl 70%, W 28%", "motion": "bends WCl₆ groups"}, {"frequency_cm-1": 161, "symmetry": "Au (∥ b)", "relative_intensity": 19, "raman_active": false, "kinetic_energy": "Cl 73%, W 26%", "motion": "bends WCl₆ groups"}, {"frequency_cm-1": 163, "symmetry": "Ag", "relative_intensity": null, "raman_active": true, "kinetic_energy": "Cl 98%", "motion": "bends WCl₆ groups"}, {"frequency_cm-1": 169, "symmetry": "Bg", "relative_intensity": null, "raman_active": true, "kinetic_energy": "Cl 99%", "motion": "bends WCl₆ groups"}, {"frequency_cm-1": 170, "symmetry": "Bu (⊥ b)", "relative_intensity": 31, "raman_active": false, "kinetic_energy": "Cl 73%, W 24%", "motion": "bends WCl₆ groups"}, {"frequency_cm-1": 182, "symmetry": "Ag", "relative_intensity": null, "raman_active": true, "kinetic_energy": "Cl 97%", "motion": "bends WCl₆ groups"}, {"frequency_cm-1": 236, "symmetry": "Bg", "relative_intensity": null, "raman_active": true, "kinetic_energy": "Cl 100%", "motion": "stretches W–Cl antisymmetrically"}, {"frequency_cm-1": 268, "symmetry": "Ag", "relative_intensity": null, "raman_active": true, "kinetic_energy": "Cl 100%", "motion": "stretches W–Cl antisymmetrically"}, {"frequency_cm-1": 302, "symmetry": "Au (∥ b)", "relative_intensity": 92, "raman_active": false, "kinetic_energy": "Cl 76%, W 24%", "motion": "stretches W–Cl antisymmetrically"}, {"frequency_cm-1": 308, "symmetry": "Bu (⊥ b)", "relative_intensity": 83, "raman_active": false, "kinetic_energy": "Cl 80%, W 20%", "motion": "stretches W–Cl antisymmetrically"}, {"frequency_cm-1": 315, "symmetry": "Bu (⊥ b)", "relative_intensity": 100, "raman_active": false, "kinetic_energy": "Cl 79%, W 21%", "motion": "stretches W–Cl antisymmetrically"}, {"frequency_cm-1": 349, "symmetry": "Ag", "relative_intensity": null, "raman_active": true, "kinetic_energy": "Cl 100%", "motion": "stretches W–Cl symmetrically"}]}, "structure": {"cell": {"a": 11.805, "b": 6.932, "c": 7.177, "beta": 126.92}, "sites": [["K", "4i", 0.2476, 0, 0.7411], ["W", "2a", 0, 0, 0], ["Cl", "4i", 0.2487, 0, 0.299], ["Cl", "8j", 0.029, 0.2426, 0.7924]], "relaxed_in": "r²SCAN+U+rVV10 (U = 3 eV on W)", "starting_structure": "a calculated one from the Materials Project"}, "ground_state": {"method": "r²SCAN+U+rVV10", "program": "dft", "energy_above_hull_meV_per_atom": 0, "magnetic_order": "antiferromagnetic"}, "notes_on_the_results": {"notes": ["Those differ slightly, which adds to the error of any difference between the runs, and can by itself fail a check.", "The field's k-mesh was a little too coarse. So HSE06's response is corrected by half of the change that PBEsol+U shows from that mesh to a converged one, since HSE06's electronic permittivity changed by about that share in our tests. Uncorrected, the mean electronic permittivity is 3.06. In our tests HSE06's electronic permittivity was 5% below the measured one in MnO, and 7 to 25% below PBEsol+U's in four oxides.", "The second strongest line, at 302 cm⁻¹, is 92% as strong as the strongest, so a small error could make them change places.", "The Born charges, as means over directions and each element's atoms, are 1.23 for K, 3.65 for W and −1.02 for Cl. A line's dipole needn't follow from the mean Born charges, since their principal values run from −1.89 to −0.53 for Cl.", "The lowest vibration at Γ, at 16 cm⁻¹, is too near zero to tell whether the crystal would distort.", "The remaining notes are on the crystal's structure and ground state.", "The crystal's relaxation began in space group Fm-3m with 9 atoms in the primitive cell, and didn't keep that symmetry.", "The gap in r²SCAN+U+rVV10 may be too narrow, but a U on Mo or W can also open a gap in a crystal that is really a metal."]}, "run_times": {"this_property": ["r²SCAN+U+rVV10 finite-difference Γ-point phonons with their ground state (18 atoms, 36 k-points, spin-polarised): 4.7 h on 16 vCPUs (AMD EPYC).", "r²SCAN+U+rVV10 single point with Berry-phase polarisation, 28 runs (18 atoms, 75 k-points, spin-polarised): 18 to 70 s each on 16 vCPUs (AMD EPYC), summing to 25 min.", "HSE06 single point (18 atoms, 12 k-points, spin-polarised): 16 min on 16 vCPUs (AMD EPYC).", "HSE06 DFPT permittivity and Born charges with their ground state (18 atoms, 12 k-points, spin-polarised): 31 min on 32 vCPUs (AMD EPYC).", "PBEsol+U single point, 4 runs (18 atoms, spin-polarised): from 12 s (12 k-points, light settings) to 21 s (24 k-points) on 4 vCPUs (AMD EPYC), summing to 64 s.", "PBEsol+U single point (18 atoms, 90 k-points, spin-polarised): 14 s on 16 vCPUs (AMD EPYC).", "PBEsol+U search for the lowest filling of the orbitals, 2 runs (18 atoms, 8 k-points, spin-polarised, light settings): 9 s to 2.1 min each on 4 vCPUs (AMD EPYC).", "PBEsol+U single point with band energies, 3 runs (18 atoms, 90 k-points, spin-polarised): from 17 s (bands at 52 k-points) to 31 s (bands at 88 k-points) on 16 vCPUs (AMD EPYC), summing to 65 s.", "PBEsol+U DFPT permittivity and Born charges with their ground state (18 atoms, 12 k-points, spin-polarised): 90 s on 16 vCPUs (AMD EPYC).", "PBEsol+U DFPT permittivity and Born charges with their ground state (18 atoms, 36 k-points, further k-points of its own for the field's response, spin-polarised): 2.1 min on 16 vCPUs (AMD EPYC).", "Together these used 104 vCPU-hours."]}}